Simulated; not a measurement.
{"material": "Al₃Sc(111) on HfO₂(210) (polar orthorhombic hafnia structure)", "family": "metal films on ceramics with which they would react", "design": {"metal": "Al3Sc(111)", "substrate": "o-HfO2(210)"}, "interface": "Al₃Sc(111) on HfO₂(210) (polar orthorhombic hafnia structure)", "metal_structure": "L1₂", "model": "A clean film on a clean face, at 0 K. It is strained to a common cell with at least six of its atoms to a layer, and never to a smaller one or a multiple of that, even where the two lattices match, so it usually meets the face at many different sites. The work of adhesion is the work to part them, or twice the metal's surface energy if that is less. The contact angle follows from it by the Young–Dupré equation.", "method": "r²SCAN+rVV10 with PAW at 450 eV, in the DFT code. The learned potential PET-MAD searched for the face's reconstruction and the film's placing, and DFT relaxed the lowest that it found, with the ceramic's lower half held and the film's outer layers rigid. There is no dipole correction. Each material's crystal and surface energy, and an insulator's band edges, were calculated once beforehand, and aren't among this design's timed runs.", "check_against_measurements": {"summary": "This method failed its check. On 45 pairs that would react, changes in the work of adhesion were 1.3 J/m² from those of liquid drops, mostly read at second hand, where 0.45 was allowed and predicting none gives 0.94. Under half of the large changes had the right sign. The drops' works were divided by 0.78, for temperature. A real drop lies on the products of its reaction, while this film lies on the unreacted crystal. The angle was not scored, and the height and any barrier are unchecked.", "properties": {}}, "warnings": ["The film is perfectly ordered, and none of its elements is let gather at a face. Its contact angle is only formal."], "work_of_adhesion_J_per_m2": 1.4, "work_to_part_J_per_m2": 1.4, "work_to_part_before_sides_relax_J_per_m2": 2.06, "work_to_part_by_PET_MAD_J_per_m2": 1.17, "given_back_as_sides_relax_J_per_m2": {"film": 0.22, "ceramic": 0.44}, "contact_angle_degrees": 94, "metal_surface_energy_J_per_m2": 1.5, "ceramic_surface_energy_mean_of_both_faces_J_per_m2": 1.91, "first_layer_above_highest_ceramic_atom_angstrom": 1.87, "first_layer_to_nearest_ceramic_atom": {"Al–O": {"least_angstrom": 1.88, "mean_angstrom": 3.12, "film_atoms": 12, "film_atoms_near_the_least": 2, "near_means_within_angstrom": 0.35}, "Al–Hf": {"least_angstrom": 2.96, "mean_angstrom": 3.31, "film_atoms": 12, "film_atoms_near_the_least": 7, "near_means_within_angstrom": 0.35}, "Sc–O": {"least_angstrom": 2.05, "mean_angstrom": 2.12, "film_atoms": 4, "film_atoms_near_the_least": 4, "near_means_within_angstrom": 0.35}, "Sc–Hf": {"least_angstrom": 3.12, "mean_angstrom": 3.15, "film_atoms": 4, "film_atoms_near_the_least": 4, "near_means_within_angstrom": 0.35}}, "in_the_top_angstrom_of_a_cell_of_the_bare_face": "4 O and 2 Hf", "area_angstrom2": 114.2, "film_principal_strains": [0.0097, -0.0192], "angle_as_laid_between_film_shortest_in_plane_bond_and_face_shortest_repeat_degrees": 29.3, "k_mesh": [3, 2, 1], "electron_barrier_with_HSE06_edges_eV": 2.1, "ceramic_HSE06_gap_on_its_mesh_eV": 6.14, "barrier_range_over_the_middle_atoms_eV": 0.9, "barrier_definition": "The bulk's HSE06 conduction edge, lined up on the electrostatic potential at the slab's middle atoms, less the slab's r²SCAN+rVV10 Fermi level. The range is the span of those atoms' line-ups. That span is between single sites of a thin, relaxed slab, and isn't the mean's error. In 173 test designs the innermost atoms alone moved the mean by at most about 0.25 eV.", "bulk_HSE06_and_r2SCAN_edges_seconds_on_16_CPUs": 103, "crystals": ["HfO₂ is indexed in Pca21, with a = 5.230 Å, b = 5.018 Å, c = 5.045 Å, as DFT relaxed it. It started from the Materials Project's entry mp-685097, which PET-MAD relaxed first.", "Al₃Sc is indexed in Pm-3m, with a = 4.079 Å, as DFT relaxed it. It started from the Materials Project's entry mp-2121, which PET-MAD relaxed first."], "structure_relaxed_by_PET_MAD": {"cell_angstrom": [[0.0, 10.09, 0.0], [-11.317, 0.0, 0.0], [0.0, 0.0, 29.0]], "elements": ["O", "O", "Hf", "Hf", "Hf", "Hf", "O", "O", "O", "O", "O", "O", "O", "O", "O", "O", "O", "O", "Hf", "Hf", "Hf", "Hf", "O", "O", "O", "O", "Hf", "Hf", "Hf", "Hf", "O", "O", "O", "O", "O", "O", "O", "O", "O", "O", "O", "O", "Hf", "Hf", "Hf", "Hf", "O", "O", "O", "O", "Hf", "Hf", "Hf", "Hf", "O", "O", "O", "O", "O", "O", "O", "O", "O", "O", "O", "O", "Hf", "Hf", "Hf", "Hf", "O", "O", "O", "O", "Hf", "Hf", "Hf", "Hf", "O", "O", "O", "O", "O", "O", "O", "O", "O", "O", "O", "O", "Hf", "Hf", "Hf", "Hf", "O", "O", "Al", "Al", "Al", "Al", "Al", "Al", "Al", "Al", "Al", "Al", "Al", "Al", "Sc", "Sc", "Sc", "Sc", "Al", "Al", "Al", "Al", "Al", "Al", "Al", "Al", "Al", "Al", "Al", "Al", "Sc", "Sc", "Sc", "Sc", "Al", "Al", "Al", "Al", "Al", "Al", "Al", "Al", "Al", "Al", "Al", "Al", "Sc", "Sc", "Sc", "Sc", "Al", "Al", "Al", "Al", "Al", "Al", "Al", "Al", "Al", "Al", "Al", "Al", "Sc", "Sc", "Sc", "Sc"], "positions_angstrom": [[-1.118, 0.884, 5.508], [-1.118, 5.929, 5.508], [-11.105, 2.067, 6.302], [-11.105, 7.112, 6.302], [-5.376, 0.134, 6.146], [-5.376, 5.179, 6.146], [-6.917, 1.157, 5.5], [-6.917, 6.202, 5.5], [-3.79, 1.349, 6.277], [-3.79, 6.394, 6.277], [-3.675, 3.916, 6.505], [-3.675, 8.96, 6.505], [-9.489, 0.938, 6.467], [-9.489, 5.983, 6.467], [-9.478, 3.449, 6.583], [-9.478, 8.494, 6.583], [-6.132, 3.438, 6.861], [-6.132, 8.482, 6.861], [-7.842, 2.287, 6.874], [-7.842, 7.332, 6.874], [-2.191, 0.112, 7.008], [-2.191, 5.156, 7.008], [-0.951, 3.43, 7.223], [-0.951, 8.475, 7.223], [-5.636, 0.897, 7.959], [-5.636, 5.942, 7.959], [-4.301, 2.605, 7.928], [-4.301, 7.65, 7.928], [-9.731, 9.933, 8.193], [-9.731, 4.888, 8.193], [-0.27, 0.979, 8.012], [-0.27, 6.024, 8.012], [-8.145, 1.214, 8.583], [-8.145, 6.259, 8.583], [-8.065, 3.75, 8.79], [-8.065, 8.795, 8.79], [-2.804, 1.268, 8.686], [-2.804, 6.312, 8.686], [-2.764, 3.77, 8.994], [-2.764, 8.815, 8.994], [-10.512, 3.242, 9.258], [-10.512, 8.287, 9.258], [-1.077, 2.526, 9.221], [-1.077, 7.571, 9.221], [-6.578, 0.004, 9.523], [-6.578, 5.049, 9.523], [-5.469, 3.215, 9.529], [-5.469, 8.26, 9.529], [-9.99, 0.719, 10.27], [-9.987, 5.788, 10.227], [-8.823, 2.47, 10.267], [-8.82, 7.508, 10.277], [-2.967, 0.052, 10.551], [-2.969, 5.097, 10.526], [-4.842, 0.763, 10.516], [-4.858, 5.822, 10.554], [-1.299, 1.259, 10.825], [-1.337, 6.324, 10.836], [-1.249, 3.807, 11.056], [-1.246, 8.848, 11.214], [-7.326, 1.199, 11.056], [-7.315, 6.261, 11.039], [-7.23, 3.72, 11.209], [-7.154, 8.762, 11.356], [-3.75, 3.54, 11.797], [-3.802, 8.598, 11.905], [-5.578, 2.437, 11.542], [-5.556, 7.445, 11.627], [-11.015, 0.03, 11.867], [-11.046, 5.049, 11.814], [-9.739, 3.36, 11.857], [-9.733, 8.434, 11.9], [-3.095, 0.952, 12.574], [-3.151, 6.014, 12.623], [-1.891, 2.637, 12.682], [-1.89, 7.632, 12.775], [-7.481, 9.941, 12.954], [-7.507, 4.821, 12.871], [-9.261, 0.822, 12.994], [-9.258, 5.847, 12.894], [-5.83, 0.99, 13.107], [-5.925, 6.07, 13.181], [-5.881, 3.528, 13.321], [-5.85, 8.624, 13.728], [-0.429, 1.323, 13.243], [-0.364, 6.406, 13.18], [-0.338, 3.821, 13.482], [-0.246, 8.809, 13.834], [-8.465, 3.628, 14.281], [-8.359, 8.62, 14.429], [-10.114, 2.546, 13.732], [-9.982, 7.514, 13.725], [-4.251, 9.865, 13.68], [-4.335, 4.729, 13.63], [-2.937, 3.385, 14.286], [-2.835, 8.464, 14.416], [-7.328, 16.152, 16.518], [-4.563, 11.065, 16.399], [-12.972, 16.138, 16.462], [-10.204, 11.216, 16.441], [-4.537, 16.161, 16.372], [-13.056, 11.147, 16.516], [-10.233, 16.292, 16.425], [-7.365, 11.165, 16.447], [-5.895, 13.718, 16.44], [-3.223, 8.576, 16.243], [-11.538, 13.742, 16.4], [-8.888, 8.775, 16.243], [-6.115, 8.569, 15.92], [-3.087, 13.645, 16.311], [-11.733, 8.697, 16.029], [-8.731, 13.715, 16.312], [-7.371, 9.508, 18.661], [-4.544, 14.562, 18.729], [-13.036, 9.492, 18.7], [-10.198, 14.568, 18.738], [-4.564, 9.479, 18.686], [-13.012, 14.558, 18.76], [-10.222, 9.507, 18.702], [-7.353, 14.556, 18.77], [-5.939, 7.012, 18.697], [-3.12, 12.0, 18.753], [-11.594, 7.015, 18.687], [-8.779, 12.014, 18.728], [-5.941, 12.024, 18.823], [-3.115, 6.982, 18.794], [-11.617, 12.04, 18.861], [-8.764, 7.008, 18.818], [-4.531, 7.824, 21.144], [-13.019, 12.869, 21.144], [-10.189, 7.824, 21.144], [-7.36, 12.869, 21.144], [-7.36, 7.824, 21.144], [-4.531, 12.869, 21.144], [-13.019, 7.824, 21.144], [-10.189, 12.869, 21.144], [-5.946, 10.346, 21.144], [-3.116, 15.391, 21.144], [-11.604, 10.346, 21.144], [-8.775, 15.391, 21.144], [-5.946, 15.391, 21.144], [-3.116, 10.346, 21.144], [-11.604, 15.391, 21.144], [-8.775, 10.346, 21.144], [-7.36, 16.232, 23.5], [-4.531, 11.187, 23.5], [-13.019, 16.232, 23.5], [-10.189, 11.187, 23.5], [-4.531, 16.232, 23.5], [-13.019, 11.187, 23.5], [-10.189, 16.232, 23.5], [-7.36, 11.187, 23.5], [-5.946, 13.709, 23.5], [-3.116, 8.665, 23.5], [-11.604, 13.709, 23.5], [-8.775, 8.665, 23.5], [-5.946, 8.665, 23.5], [-3.116, 13.71, 23.5], [-11.604, 8.665, 23.5], [-8.775, 13.71, 23.5]]}, "structure_relaxed_by_DFT": {"cell_angstrom": [[0.0, 10.09, 0.0], [-11.317, 0.0, 0.0], [0.0, 0.0, 29.0]], "elements": ["O", "O", "Hf", "Hf", "Hf", "Hf", "O", "O", "O", "O", "O", "O", "O", "O", "O", "O", "O", "O", "Hf", "Hf", "Hf", "Hf", "O", "O", "O", "O", "Hf", "Hf", "Hf", "Hf", "O", "O", "O", "O", "O", "O", "O", "O", "O", "O", "O", "O", "Hf", "Hf", "Hf", "Hf", "O", "O", "O", "O", "Hf", "Hf", "Hf", "Hf", "O", "O", "O", "O", "O", "O", "O", "O", "O", "O", "O", "O", "Hf", "Hf", "Hf", "Hf", "O", "O", "O", "O", "Hf", "Hf", "Hf", "Hf", "O", "O", "O", "O", "O", "O", "O", "O", "O", "O", "O", "O", "Hf", "Hf", "Hf", "Hf", "O", "O", "Al", "Al", "Al", "Al", "Al", "Al", "Al", "Al", "Al", "Al", "Al", "Al", "Sc", "Sc", "Sc", "Sc", "Al", "Al", "Al", "Al", "Al", "Al", "Al", "Al", "Al", "Al", "Al", "Al", "Sc", "Sc", "Sc", "Sc", "Al", "Al", "Al", "Al", "Al", "Al", "Al", "Al", "Al", "Al", "Al", "Al", "Sc", "Sc", "Sc", "Sc", "Al", "Al", "Al", "Al", "Al", "Al", "Al", "Al", "Al", "Al", "Al", "Al", "Sc", "Sc", "Sc", "Sc"], "positions_angstrom": [[-1.118, 0.884, 5.508], [-1.118, 5.929, 5.508], [-11.105, 2.067, 6.302], [-11.105, 7.112, 6.302], [-5.376, 0.134, 6.146], [-5.376, 5.179, 6.146], [-6.917, 1.157, 5.5], [-6.917, 6.202, 5.5], [-3.79, 1.349, 6.277], [-3.79, 6.394, 6.277], [-3.675, 3.916, 6.505], [-3.675, 8.96, 6.505], [-9.489, 0.938, 6.467], [-9.489, 5.983, 6.467], [-9.478, 3.449, 6.583], [-9.478, 8.494, 6.583], [-6.132, 3.438, 6.861], [-6.132, 8.482, 6.861], [-7.842, 2.287, 6.874], [-7.842, 7.332, 6.874], [-2.191, 0.112, 7.008], [-2.191, 5.156, 7.008], [-0.951, 3.43, 7.223], [-0.951, 8.475, 7.223], [-5.636, 0.897, 7.959], [-5.636, 5.942, 7.959], [-4.301, 2.605, 7.928], [-4.301, 7.65, 7.928], [-9.731, 9.933, 8.193], [-9.731, 4.888, 8.193], [-0.27, 0.979, 8.012], [-0.27, 6.024, 8.012], [-8.145, 1.214, 8.583], [-8.145, 6.259, 8.583], [-8.065, 3.75, 8.79], [-8.065, 8.795, 8.79], [-2.804, 1.268, 8.686], [-2.804, 6.312, 8.686], [-2.764, 3.77, 8.994], [-2.764, 8.815, 8.994], [-10.512, 3.242, 9.258], [-10.512, 8.287, 9.258], [-1.077, 2.526, 9.221], [-1.077, 7.571, 9.221], [-6.578, 0.004, 9.523], [-6.578, 5.049, 9.523], [-5.469, 3.215, 9.529], [-5.469, 8.26, 9.529], [-9.969, 0.694, 10.241], [-9.967, 5.768, 10.199], [-8.816, 2.467, 10.278], [-8.81, 7.5, 10.288], [-2.96, 0.045, 10.569], [-2.962, 5.096, 10.542], [-4.835, 0.755, 10.492], [-4.853, 5.815, 10.543], [-1.276, 1.227, 10.781], [-1.304, 6.296, 10.798], [-1.243, 3.787, 11.038], [-1.233, 8.82, 11.196], [-7.314, 1.217, 11.033], [-7.294, 6.283, 11.013], [-7.234, 3.742, 11.217], [-7.148, 8.788, 11.355], [-3.734, 3.521, 11.763], [-3.776, 8.585, 11.891], [-5.57, 2.444, 11.542], [-5.557, 7.459, 11.642], [-10.996, 0.001, 11.856], [-11.03, 5.022, 11.802], [-9.759, 3.314, 11.837], [-9.715, 8.402, 11.891], [-3.082, 0.942, 12.546], [-3.12, 6.0, 12.59], [-1.887, 2.638, 12.685], [-1.873, 7.632, 12.783], [-7.46, 9.944, 12.992], [-7.491, 4.803, 12.92], [-9.256, 0.791, 12.945], [-9.242, 5.829, 12.821], [-5.792, 0.98, 13.049], [-5.898, 6.064, 13.15], [-5.853, 3.521, 13.303], [-5.815, 8.617, 13.661], [-0.432, 1.3, 13.191], [-0.347, 6.392, 13.142], [-0.327, 3.805, 13.452], [-0.216, 8.79, 13.774], [-8.479, 3.574, 14.217], [-8.308, 8.561, 14.423], [-10.128, 2.495, 13.734], [-9.96, 7.466, 13.718], [-4.23, 9.878, 13.688], [-4.317, 4.743, 13.637], [-2.924, 3.398, 14.251], [-2.778, 8.506, 14.418], [-7.325, 16.107, 16.454], [-4.556, 11.047, 16.384], [-12.974, 16.126, 16.425], [-10.217, 11.202, 16.41], [-4.53, 16.159, 16.323], [-13.052, 11.163, 16.454], [-10.219, 16.29, 16.391], [-7.358, 11.159, 16.346], [-5.889, 13.708, 16.385], [-3.271, 8.556, 16.227], [-11.528, 13.765, 16.373], [-8.922, 8.772, 16.214], [-6.165, 8.531, 15.836], [-3.072, 13.634, 16.29], [-11.757, 8.722, 15.94], [-8.712, 13.718, 16.268], [-7.388, 9.51, 18.592], [-4.548, 14.567, 18.694], [-13.05, 9.5, 18.644], [-10.2, 14.574, 18.706], [-4.568, 9.474, 18.671], [-13.001, 14.57, 18.732], [-10.23, 9.509, 18.68], [-7.35, 14.56, 18.731], [-5.94, 6.987, 18.665], [-3.12, 11.975, 18.713], [-11.594, 7.007, 18.666], [-8.778, 11.988, 18.684], [-5.943, 12.023, 18.76], [-3.107, 6.98, 18.738], [-11.624, 12.045, 18.8], [-8.755, 7.005, 18.76], [-4.529, 7.822, 21.09], [-13.017, 12.867, 21.09], [-10.187, 7.822, 21.09], [-7.358, 12.867, 21.09], [-7.358, 7.822, 21.09], [-4.529, 12.867, 21.09], [-13.017, 7.822, 21.09], [-10.187, 12.867, 21.09], [-5.944, 10.345, 21.09], [-3.114, 15.39, 21.09], [-11.602, 10.345, 21.09], [-8.773, 15.39, 21.09], [-5.944, 15.39, 21.09], [-3.114, 10.345, 21.09], [-11.602, 15.39, 21.09], [-8.773, 10.345, 21.09], [-7.358, 16.231, 23.446], [-4.529, 11.186, 23.446], [-13.017, 16.231, 23.446], [-10.187, 11.186, 23.446], [-4.529, 16.231, 23.446], [-13.017, 11.186, 23.446], [-10.187, 16.231, 23.446], [-7.358, 11.186, 23.446], [-5.944, 13.708, 23.446], [-3.114, 8.663, 23.446], [-11.602, 13.708, 23.446], [-8.773, 8.663, 23.446], [-5.944, 8.663, 23.446], [-3.114, 13.708, 23.446], [-11.602, 8.663, 23.446], [-8.773, 13.708, 23.446]]}, "notes_on_the_results": {"warnings": ["By PET-MAD's energies of known phases, these two would react, by 0.11 eV an atom. This is their contact before any new phase has grown."]}, "run_times": ["search of a film's placings with PET-MAD (160 atoms): 215 s on 16 vCPUs (AMD EPYC).", "r²SCAN+rVV10 relaxation of a slab, 5 runs (64 to 160 atoms): 67 to 635 s each on 16 vCPUs (AMD EPYC, Intel Xeon).", "r²SCAN+rVV10 levels of a slab (160 atoms): 142 s on 16 vCPUs (Intel Xeon)."]}